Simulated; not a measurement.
{"title": "On GaF₃(01-12) at its fivefold site, one Ga atom takes 3 SCH₃ in exchange for the surface's halide", "sort": "ligand exchange", "process": "A model of a step in thermal atomic layer etching. Materials and reagents are varied systematically, so this pair needn't be a known or workable etch.", "surface": "GaF₃(01-12) at its fivefold site. The reacting atom is one of the top Ga atoms, chosen for its low coordination. It starts with 5 F as neighbours, of which no F is terminal.", "notation": "Each energy is that of its equation's right side less the left, so it's negative where energy is released. What isn't in square brackets is a gas.", "series": [{"series": "On fluorides and fluorinated surfaces, a metal atom takes 3 SCH₃ in exchange for the surface's halide", "what_changes": "the surface", "here": "GaF₃(01-12) at its fivefold site"}, {"series": "On GaF₃(01-12) at its fivefold site, one Ga atom takes 3 of an anionic ligand in exchange for the surface's halide", "what_changes": "the ligand", "here": "SCH₃"}, {"series": "On GaF₃(01-12) at its fivefold site, one Ga atom takes one SCH₃ after another", "what_changes": "their number", "here": 3}, {"series": "On fluorides and fluorinated surfaces, a metal atom takes as many SCH₃ as its valence", "what_changes": "the surface", "here": "GaF₃(01-12) at its fivefold site"}], "method": {"slab": "The slab was cut from the crystal, at r²SCAN+rVV10's lattice, as a stoichiometric and nonpolar one whose ending the learned potential PET-MAD chose. Both its sides were relaxed in r²SCAN+rVV10 before its lowest atoms were held. For this record DFT relaxed all but the 56 held atoms of the slab's 192 (Ga₄₈F₁₄₄), in a periodic cell of 14.21 by 14.21 Å at 86° (2.01 nm²) that is 30 Å high.", "dft": "Plane-wave PAW DFT in our DFT code, with a cutoff of 570 eV (around which the plane waves fade out), the Γ point alone, Gaussian smearing of 0.02 eV and a dipole correction. Each gas is one molecule in a box, at the same cutoff. Structures were converged on r²SCAN+rVV10's own forces, to 0.03 eV/Å unless a doubt says otherwise, by our optimiser, in which a learned potential only chooses the next point. Each energy is then a single point with a search for lower electronic states, magnetic ones included. The values in HSE06-D3(BJ), rev-vdW-DF2, RPBE and ωB97M-V are such single points on r²SCAN+rVV10's structures, and not those methods' own minima or saddles. RPBE has no dispersion term, so can put a state that dispersion binds, as it does a large adsorbed molecule, far too high.", "search": "Each changed surface was searched with the potential PET-MAD-S 1.6, learned from r²SCAN without spin, with D3(BJ) added, in 432 to 480 relaxations from random starts, short hot dynamics, ligands placed anew and hops of anions. Only forms in which every ligand is whole and bonded to the reacting atom, and no other metal atom has moved by over 1.6 Å, were counted. Those counts include a deeper search, from new starts and with more moves of anions, for the surface with 2 SCH₃ on its Ga atom and 2 F fewer, the surface with 3 SCH₃ on its Ga atom and 3 F fewer and the surface without its Ga atom and 3 F. The vacancy was also searched without the limit on moves. More starts were then made from these states' forms and their relatives' (with other ligands, or more or fewer, on this slab or a like one), and most were first relaxed and ranked with a second learned potential. Such a start led DFT to the given form of [the surface without its Ga atom and 3 F, with its other metal atoms free to change sites]. This record's counts and times leave out that ranking, and the starts that weren't kept. Molecules' shapes and spins were searched with the learned potential OrbMol-v2. DFT relaxed the lowest one or few of each, and its own lowest is given. A lower form may exist.", "crystal": "The bulk crystal is GaF₃ in the space group R-3c, relaxed in r²SCAN+rVV10, with a 5×5×5 mesh of k-points."}, "known_errors": ["This sort missed our check against the temperatures at which chlorosilanes and TiCl₄ begin to etch fluoride powders, which tests only an order. Over 17 cases, the energy of an atom's whole removal from one flat face in r²SCAN+rVV10 put 28 of 38 like pairs (74%) in the measured order, where the mark was 75% and chance gives 50%. Those cases rest on seven slabs, and no other ligand or sort of surface was tested.", "A search with twice the effort and another seed led DFT to a form of one of the changed surfaces over 0.1 eV lower in 11 of 46 repeated cases (by up to 1.33 eV). Those repeats were made without any deeper search. On halides, slabs with 1.5 to 2.1 times the atoms changed 12 cases' energies by 0.076 eV on average (2.1% of their mean size), and by at most 0.22. VASP, on the same structures and where it found the same total moments, changed 26 cases' energies by 0.035 eV on average (1.3% of their mean size), and by at most 0.18. A finer k-mesh changed 24 cases' energies by 0.007 eV on average (0.2% of their mean size), and by at most 0.08.", "With two or more ligands on the atom, one search alone can miss a far lower form. ", "Molecules and crystals passed our check of the changes between like cases, against measured or tabulated enthalpies, which include the vibrations that these energies lack. r²SCAN+rVV10's mean errors, with their shares of the enthalpies' mean size, were 0.17 eV (5%) for 19 sublimations of halides, 0.10 eV (9%) for 13 gaseous dimers and adducts, 0.31 eV (33%) for 9 gas reactions that each exchange two to four F for Cl (half of it from InF₃ alone) and 0.33 eV (35%) for 4 reactions that form gaseous acetylacetonates. In the first two groups its values mostly lie above the enthalpies. On r²SCAN+rVV10's structures the four shares were 4, 8, 50 and 52% in HSE06-D3(BJ); 11, 10, 39 and 46% in rev-vdW-DF2; 43, 42, 41 and 53% in RPBE; 4, 5, 35 and 24% in ωB97M-V.", "Energies are electronic ones, extrapolated to no smearing, with no zero-point, thermal or entropy terms and no spin–orbit coupling. They hold for this slab and coverage, and the slab's size wasn't varied for this case.", "These are differences between minima. No barrier was calculated, nor any decomposition of the ligands, and each gas is the one written molecule, though some would condense or form larger ones."], "values": [{"quantity": "energy to take up the last ligand from its acid", "definition": "[the surface with 2 SCH₃ on its Ga atom and 2 F fewer] + CH₃SH → [the surface with 3 SCH₃ on its Ga atom and 3 F fewer] + HF", "eV": {"r²SCAN+rVV10": 0.84, "HSE06-D3(BJ)": 0.52, "rev-vdW-DF2": 0.4, "RPBE": 0.34, "ωB97M-V": 0.79}, "agreement": "The 4 methods with dispersion agree on the sign, and span 0.44 eV, or 52% of r²SCAN+rVV10's value. RPBE, without dispersion, has the same sign as r²SCAN+rVV10."}, {"quantity": "energy for the atom to leave with its ligands", "definition": "[the surface with 3 SCH₃ on its Ga atom and 3 F fewer] → [the surface without its Ga atom and 3 F] + Ga(SCH₃)₃", "eV": {"r²SCAN+rVV10": 3.75, "HSE06-D3(BJ)": 3.53, "rev-vdW-DF2": 3.29, "RPBE": 1.08, "ωB97M-V": 3.61}, "agreement": "The 4 methods with dispersion agree on the sign, and span 0.46 eV, or 12% of r²SCAN+rVV10's value. RPBE, without dispersion, has the same sign as r²SCAN+rVV10."}, {"quantity": "energy for the atom to leave as its plain halide", "definition": "[the starting surface] → [the surface without its Ga atom and 3 F] + GaF₃", "eV": {"r²SCAN+rVV10": 4.76, "HSE06-D3(BJ)": 4.23, "rev-vdW-DF2": 3.73, "RPBE": 2.28, "ωB97M-V": 4.55}, "agreement": "The 4 methods with dispersion agree on the sign, and span 1.03 eV, or 22% of r²SCAN+rVV10's value. RPBE, without dispersion, has the same sign as r²SCAN+rVV10."}, {"quantity": "energy of the whole removal from this site", "definition": "[the starting surface] + 3 CH₃SH → [the surface without its Ga atom and 3 F] + Ga(SCH₃)₃ + 3 HF", "eV": {"r²SCAN+rVV10": 4.28, "HSE06-D3(BJ)": 3.53, "rev-vdW-DF2": 3.22, "RPBE": 1.99, "ωB97M-V": 4.11}, "agreement": "The 4 methods with dispersion agree on the sign, and span 1.06 eV, or 25% of r²SCAN+rVV10's value. RPBE, without dispersion, has the same sign as r²SCAN+rVV10."}, {"quantity": "energy of the vacancy's healing", "definition": "[the surface without its Ga atom and 3 F] → [the surface without its Ga atom and 3 F, with its other metal atoms free to change sites]", "eV": {"r²SCAN+rVV10": -1.06, "HSE06-D3(BJ)": -1.05, "rev-vdW-DF2": -1.06, "RPBE": -1.36, "ωB97M-V": -1.1}, "agreement": "The 4 methods with dispersion agree on the sign, and span 0.05 eV, or 5% of r²SCAN+rVV10's value. RPBE, without dispersion, has the same sign as r²SCAN+rVV10."}, {"quantity": "energy of the whole removal from the bulk crystal", "definition": "[one Ga atom's share of the bulk crystal] + 3 CH₃SH → Ga(SCH₃)₃ + 3 HF", "eV": {"r²SCAN+rVV10": 2.45, "HSE06-D3(BJ)": 1.83, "rev-vdW-DF2": 1.7, "RPBE": 0.84, "ωB97M-V": 2.32}, "agreement": "The 4 methods with dispersion agree on the sign, and span 0.75 eV, or 31% of r²SCAN+rVV10's value. RPBE, without dispersion, has the same sign as r²SCAN+rVV10."}], "notes": ["In the search for the surface with 2 SCH₃ on its Ga atom and 2 F fewer, the learned potential met a form 0.95 eV below its own lowest, in which a ligand broke up or bonded to another atom than a metal's, and which DFT didn't calculate. That form was passed over, so the state may be metastable.", "In the search for the surface with 3 SCH₃ on its Ga atom and 3 F fewer, the learned potential met a form 1.63 eV below its own lowest, in which a ligand broke up or bonded to another atom than a metal's, and which DFT didn't calculate. That form was passed over, so the state may be metastable.", "With 3 SCH₃, the Ga atom has moved 4.2 Å from its site, and is already partly removed.", "The energies of leaving and removal are to the vacancy at the atom's own site. Adding the energy of healing gives them once its neighbours have moved."], "states": {"about": "All of these are r²SCAN+rVV10's, unless a key names another method. An atom's number is its place in the cell, and a bonded neighbour is any atom within about 1.3 times the sum of the covalent radii. A slab's gap and edges are those of the whole thin slab at its k-points, surface states and underside included, so they aren't the material's own. Where a molecule has no bound empty level, its LUMO is a state of its box. The dipole is the whole cell's, and is positive where its positive end is on top. Numbers differ from state to state. Positions are those of the reacting atom, its ligands and their bonded neighbours, or of the atoms around a vacancy, with the vacuum along +z.", "each": [{"state": "the starting surface", "formula": "Ga₄₈F₁₄₄", "bonded_neighbours_Å": {"Ga44": "F173 1.83, F96 1.84, F172 1.84, F171 1.85, F175 1.85"}, "bonds_that_tie_it_to_the_surface_Å": {"Ga44": [1.83, 1.84, 1.84, 1.85, 1.85]}, "bader_charges_e": {"Ga44": 2.23}, "gap_eV": {"r²SCAN+rVV10": 4.49, "HSE06-D3(BJ)": 6.03}, "band_edges_from_the_vacuum_eV": {"r²SCAN+rVV10": {"highest_filled": -10.25, "lowest_empty": -5.76}, "HSE06-D3(BJ)": {"highest_filled": -11.43, "lowest_empty": -5.4}}, "dipole_e_Å": 0.0, "positions_Å": "Ga44 1.17 7.77 14.68; F96 -0.48 7.32 15.37; F171 2.97 8.10 14.45; F172 1.01 9.45 15.44; F173 0.60 8.18 12.99; F175 1.55 5.98 14.48"}, {"state": "the surface with 2 SCH₃ on its Ga atom and 2 F fewer", "formula": "Ga₄₈C₂H₆S₂F₁₄₂", "other_starts_relaxed_by_dft_lie_higher_by_eV": [0.04, 0.23, 0.35], "bonded_neighbours_Å": {"Ga44": "F96 1.91, F171 1.92, F174 1.93, F172 1.98, S191 2.33, S196 2.52"}, "bonds_that_tie_it_to_the_surface_Å": {"Ga44": [1.91, 1.92, 1.93, 1.98]}, "ligands'_bonds_to_metal_atoms_Å": ["SCH₃: S191–Ga44 2.33, S191–Ga48 2.34", "SCH₃: S196–Ga44 2.52, S196–Ga45 2.32"], "rise_from_its_starting_place_Å": 0.3, "bader_charges_e": {"Ga44": 1.91, "S191": -0.46, "S196": -0.43, "sum over the ligands": -0.59}, "gap_eV": {"r²SCAN+rVV10": 3.1, "HSE06-D3(BJ)": 4.04}, "dipole_e_Å": 1.11}, {"state": "the surface with 3 SCH₃ on its Ga atom and 3 F fewer", "formula": "Ga₄₈C₃H₉S₃F₁₄₁", "other_starts_relaxed_by_dft_lie_higher_by_eV": [0.08, 0.36, 0.46, 0.48], "bonded_neighbours_Å": {"Ga44": "F96 1.76, S200 2.26, S190 2.29, S195 2.32"}, "bonds_that_tie_it_to_the_surface_Å": {"Ga44": "none"}, "ligands'_bonds_to_metal_atoms_Å": ["SCH₃: S190–Ga44 2.29, S190–Ga45 2.37", "SCH₃: S195–Ga15 2.31, S195–Ga44 2.32", "SCH₃: S200–Ga16 2.35, S200–Ga44 2.26"], "rise_from_its_starting_place_Å": 2.99, "bader_charges_e": {"Ga44": 1.53, "S190": -0.45, "S195": -0.44, "S200": -0.45, "sum over the ligands": -0.78}, "gap_eV": {"r²SCAN+rVV10": 3.43, "HSE06-D3(BJ)": 4.39}, "band_edges_from_the_vacuum_eV": {"r²SCAN+rVV10": {"highest_filled": -7.88, "lowest_empty": -4.44}, "HSE06-D3(BJ)": {"highest_filled": -8.46, "lowest_empty": -4.07}}, "dipole_e_Å": 1.61, "positions_Å": "Ga15 -2.73 7.79 15.00; Ga16 -2.51 4.16 14.90; Ga44 -0.89 5.72 17.67; Ga45 1.17 4.38 14.97; F96 -1.08 5.94 19.41; S190 1.28 5.14 17.20; C191 1.44 3.64 18.22; H192 2.33 3.11 17.88; H193 1.56 3.96 19.25; H194 0.56 3.00 18.12; S195 -1.22 7.83 16.76; C196 0.37 8.05 15.88; H197 0.60 7.22 15.22; H198 1.14 8.19 16.64; H199 0.26 8.94 15.28; S200 -2.04 3.84 17.18; C201 -3.62 4.09 18.06; H202 -3.37 4.29 19.10; H203 -4.19 4.91 17.62; H204 -4.16 3.15 17.96"}, {"state": "CH₃SH", "formula": "CH₄S", "bonded_neighbours_Å": {"H1": "S2 1.34"}, "bader_charges_e": {"H1": -0.06, "S2": 0.02}}, {"state": "HF", "formula": "HF", "bonded_neighbours_Å": {"H1": "F2 0.92"}, "bader_charges_e": {"H1": 0.72, "F2": -0.72}}, {"state": "the surface without its Ga atom and 3 F", "formula": "Ga₄₇F₁₄₁", "other_starts_relaxed_by_dft_lie_higher_by_eV": [0.08, 0.1, 0.12, 0.19], "bonded_neighbours_Å": {"F170": "Ga40 1.77", "F172": "Ga44 1.72", "F95": "Ga15 1.73", "Ga47": "F180 1.72, F158 1.84, F173 1.89, F166 1.92, F76 1.93", "Ga44": "F172 1.72, F168 1.85, F169 1.89, F98 1.91, F171 1.92", "Ga45": "F179 1.72, F140 1.83, F127 1.86, F148 1.94, F167 1.97", "Ga31": "F174 1.86, F138 1.87, F141 1.90, F139 1.91, F137 1.92, F140 1.94"}, "gap_eV": {"r²SCAN+rVV10": 4.33, "HSE06-D3(BJ)": 5.87}, "dipole_e_Å": 0.64, "positions_Å": "Ga31 8.52 7.81 14.83; Ga44 1.09 4.17 14.93; Ga45 5.00 7.67 15.12; Ga47 1.45 11.27 14.92; F95 12.64 7.85 16.36; F170 0.66 8.26 12.97; F172 1.39 5.84 15.25"}, {"state": "Ga(SCH₃)₃", "formula": "GaC₃H₉S₃", "other_starts_relaxed_by_dft_lie_higher_by_eV": [0.14], "bonded_neighbours_Å": {"Ga1": "S7 2.18, S2 2.18, S12 2.18"}, "bader_charges_e": {"Ga1": 1.21, "S2": -0.45, "S7": -0.45, "S12": -0.45}, "homo_lumo_gap_eV": {"r²SCAN+rVV10": 4.81, "HSE06-D3(BJ)": 5.46}, "positions_Å": "Ga1 8.59 9.71 8.13; S2 10.27 9.51 6.76; C3 11.11 11.11 7.05; H4 11.98 11.12 6.41; H5 11.42 11.20 8.09; H6 10.46 11.94 6.79; S7 7.14 8.10 8.32; C8 7.84 6.91 7.12; H9 7.18 6.04 7.13; H10 7.85 7.33 6.12; H11 8.84 6.60 7.41; S12 8.37 11.52 9.33; C13 6.84 11.11 10.25; H14 6.63 11.96 10.88; H15 6.01 10.95 9.57; H16 6.99 10.23 10.87"}, {"state": "GaF₃", "formula": "GaF₃", "bonded_neighbours_Å": {"Ga1": "F4 1.72, F2 1.72, F3 1.72"}, "bader_charges_e": {"Ga1": 2.07, "F4": -0.69}}, {"state": "the surface without its Ga atom and 3 F, with its other metal atoms free to change sites", "formula": "Ga₄₇F₁₄₁", "other_starts_relaxed_by_dft_lie_higher_by_eV": [0.74, 0.94, 0.95, 1.15, 1.26], "bonded_neighbours_Å": {"F172": "Ga45 1.95, Ga44 1.96", "Ga45": "F95 1.85, F170 1.86, F169 1.90, F172 1.95, F97 1.98, F96 1.99", "F169": "Ga45 1.90, Ga47 1.97", "F170": "Ga45 1.86, Ga40 1.89", "F95": "Ga45 1.85, Ga15 1.92", "Ga15": "F174 1.71, F179 1.89, F99 1.90, F177 1.91, F95 1.92", "Ga31": "F139 1.72, F138 1.84, F137 1.90, F166 1.91, F127 2.01", "Ga16": "F102 1.85, F101 1.87, F100 1.89, F177 1.90, F99 1.91, F98 1.93"}, "gap_eV": {"r²SCAN+rVV10": 4.44, "HSE06-D3(BJ)": 5.98}, "dipole_e_Å": 0.3}]}, "run_times": ["r²SCAN+rVV10 relaxation in our DFT code, with the learned potential PET-MAD choosing the steps, 21 runs (188 to 204 atoms): 59 to 837 s each on 16 vCPUs (AMD EPYC, AMD EPYC 9755, Intel Xeon).", "r²SCAN+rVV10 single point in our DFT code, with a search for lower electronic states, 21 runs (188 to 204 atoms): 98 to 452 s each on 16 vCPUs (AMD EPYC, AMD EPYC 9755, Intel Xeon, Intel Xeon 6975P-C).", "search for low forms with the learned potential PET-MAD and D3(BJ), 9 runs (188 to 204 atoms): 2,524 to 5,549 s each on 16 vCPUs (AMD EPYC, Intel Xeon).", "search for low forms with the learned potential PET-MAD and D3(BJ) (192 atoms): 2,441 s on 32 vCPUs (Intel Xeon).", "rev-vdW-DF2 single point in our DFT code, with a search for lower electronic states, 5 runs (188 to 204 atoms): 71 to 220 s each on 16 vCPUs (AMD EPYC, AMD EPYC 9755, Intel Xeon).", "RPBE single point in our DFT code, with a search for lower electronic states, 5 runs (188 to 204 atoms): 50 to 176 s each on 16 vCPUs (AMD EPYC, AMD EPYC 9755, Intel Xeon).", "HSE06-D3(BJ) single point in our DFT code, with a search for lower electronic states, 2 runs (188 to 192 atoms): 20 to 21 s each on one H200.", "ωB97M-V single point in our DFT code, with a search for lower electronic states (192 atoms): 58 s on one H200.", "HSE06-D3(BJ) single point in our DFT code, with a search for lower electronic states, 3 runs (188 to 204 atoms): 21 to 32 s each on one H100.", "ωB97M-V single point in our DFT code, with a search for lower electronic states, 4 runs (188 to 204 atoms): 59 to 91 s each on one H100.", "search for a molecule's low forms with the learned potential OrbMol-v2, 4 runs (2 to 16 atoms): 11 to 90 s each on 8 vCPUs (AMD EPYC).", "r²SCAN+rVV10 relaxation of a molecule in our DFT code, with the learned potential OrbMol-v2 choosing the steps, 5 runs (2 to 16 atoms): 12 to 49 s each on 16 vCPUs (AMD EPYC, Intel Xeon).", "r²SCAN+rVV10 single point of a molecule in our DFT code, with a search for lower electronic states, 4 runs (2 to 16 atoms): 29 to 68 s each on 8 vCPUs (AMD EPYC).", "rev-vdW-DF2 single point of a molecule in our DFT code, with a search for lower electronic states, 4 runs (2 to 16 atoms): 18 to 89 s each on 8 vCPUs (AMD EPYC).", "RPBE single point of a molecule in our DFT code, with a search for lower electronic states, 4 runs (2 to 16 atoms): 9 to 54 s each on 8 vCPUs (AMD EPYC).", "HSE06-D3(BJ) single point of a molecule in our DFT code, with a search for lower electronic states, 3 runs (2 to 6 atoms): 19 to 25 s each on 8 vCPUs (AMD EPYC).", "ωB97M-V single point of a molecule in our DFT code, with a search for lower electronic states, 3 runs (2 to 6 atoms): 61 to 85 s each on 8 vCPUs (AMD EPYC).", "r²SCAN+rVV10 single point of a molecule in our DFT code, with a search for lower electronic states (16 atoms): 70 s on 16 vCPUs (Intel Xeon).", "HSE06-D3(BJ) single point of a molecule in our DFT code, with a search for lower electronic states (16 atoms): 134 s on 16 vCPUs (Intel Xeon).", "ωB97M-V single point of a molecule in our DFT code, with a search for lower electronic states (16 atoms): 266 s on 16 vCPUs (Intel Xeon).", "r²SCAN+rVV10 single point of the bulk crystal in our DFT code, with a search for lower electronic states (8 atoms): 5 s on 16 vCPUs (AMD EPYC).", "rev-vdW-DF2 single point of the bulk crystal in our DFT code, with a search for lower electronic states (8 atoms): 5 s on 16 vCPUs (AMD EPYC).", "RPBE single point of the bulk crystal in our DFT code, with a search for lower electronic states (8 atoms): 4 s on 16 vCPUs (AMD EPYC).", "HSE06-D3(BJ) single point of the bulk crystal in our DFT code, with a search for lower electronic states (8 atoms): 56 s on 16 vCPUs (AMD EPYC).", "ωB97M-V single point of the bulk crystal in our DFT code, with a search for lower electronic states (8 atoms): 18 s on one H200."]}